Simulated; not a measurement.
{"formula": "La3Ni2Al7", "space_group": "R-3m", "property": "Bader charges", "method": {"name": "r²SCAN, with Bader's analysis of the density", "program": "our DFT code", "known_error": "In our tests on over 100 crystals, our DFT code's and VASP's mean charges of an element differed by 0.01 e in the median, and by about 0.3 e at most, in perchlorates, where our DFT code's match a calculation with all the electrons."}, "notes": ["Sites are numbered by element in the order of the structure's list, and are given only where an element's atoms differ by 0.05 e or more.", "A Bader charge is not an oxidation state: in a salt it's usually smaller, and in an alloy it also counts how the atoms share the space.", "Our own script averages the atoms' charges, and gives any maximum of the density on a bond between two like atoms of a non-metal or metalloid to those atoms.", "Electrons between the atoms, as in an electride, count as an atom's unless the density has a maximum there."], "values": {"mean_charges_e": {"La": 1.16, "Ni": -2.24, "Al": 0.14}, "charges_of_unlike_sites_e": {"La1": 1.4, "La2": 1.04, "Al1": -0.61, "Al2": 0.27}, "mean_basin_volumes_Å3": {"La": 22.8, "Ni": 22.9, "Al": 17.2}}, "structure": {"cell": {"a": 5.588, "c": 26.017}, "sites": [["La", "3a", 0, 0, 0], ["La", "6c", 0, 0, 0.1456], ["Ni", "6c", 0, 0, 0.3359], ["Al", "3b", 0, 0, 0.5], ["Al", "18h", 0.1644, 0.8356, 0.2602]], "relaxed_in": "r²SCAN", "starting_structure": "a calculated one from the Alexandria database"}, "ground_state": {"method": "r²SCAN", "program": "our DFT code", "energy_above_hull_meV_per_atom": 27, "magnetic_order": "none"}, "run_times": {"this_property": ["Our DFT code, r²SCAN single point with Bader charges (12 atoms, 392 k-points): 52 s on 4 vCPUs (AMD EPYC)."]}}